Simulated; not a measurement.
{"material": "amorphous SiO₂/largely crystalline HfO₂ with an oxide layer of 50% Mg and 50% Th", "family": "dipole layers between amorphous silica and largely crystalline hafnia", "design": {"dopant": "Th", "codopant": "Mg", "share": 50}, "added_cations_1e14_per_cm2": {"Mg": 3.63, "Th": 3.63}, "method": "Learned potentials made this structure. NEP89 quenched the two films, and PET-MAD relaxed them, and then, with every mass set to 25 u, melted the middle of the stack at 5000 K, held it at 3200 K for 4.5 ps, cooled it to 1400 K in 9 ps and then to 100 K, and relaxed it. r²SCAN at 500 eV (PAW, Γ point, dipole correction) then relaxed it for up to 12 steps, towards 0.12 eV/Å. Atoms tagged 0 stayed where the potentials put them, and those tagged 2 moved as one body. The undoped stacks' and crystalline oxides' values were calculated beforehand in the DFT code, with the same PAW files. A threshold shift is the vacuum step of a blank, which is the same stack with a layer of HfO₂, less this stack's.", "check_against_measurements": "This method missed its check: for six elements, differences between mean shifts were 0.32 V off, where 0.25 was allowed and predicting no change gives 0.44. That supports a large change's direction, and not its size. The other quantities are unchecked. No measured shift was compared for Th.", "limits": "There is no silicon channel, gate metal or fixed charge, and the layer was put at the interface by hand. The potentials have no explicit long-range electrostatics. PET-MAD's energies favour large dipoles more than r²SCAN's do, so it probably exaggerates differences between layers. The slab's free faces can set its gap. The melt's height is fixed by an assumed volume for each oxide, which the added thickness mostly repeats.", "note": "This is one small glass. Its step scatters from glass to glass by 0.6 to 1.2 V, depending on the layer, so only the mean of many is a prediction. A state's shares are as the DFT code divides it among the atoms, and another division would give other shares.", "zero_of_the_shifts": "The blank only adds HfO₂ to HfO₂, which should shift nothing, yet its vacuum step lies 0.26 ± 0.05 V from that of the stack with no layer, for an unknown cause. So the zero of these shifts is unsure by about that much, and those from the blank were mostly more negative than the measured ones.", "threshold_shift_of_all_cells_V": {"mean": -0.279, "standard_error": 0.066, "cells": 128, "mean_from_the_stack_with_no_layer": -0.014}, "r2SCAN": {"vacuum_step_hafnia_less_silica_eV": -1.643, "slab_gap_eV": 3.886, "highest_filled_state_shares": {"Si": 0.03, "O": 0.94, "Hf": 0.01, "Mg": 0.01, "Th": 0.0}, "lowest_empty_state_shares": {"Si": 0.0, "O": 0.4, "Hf": 0.26, "Mg": 0.0, "Th": 0.35}, "threshold_shift_V": -0.152, "largest_force_left_eV_per_angstrom": 0.5, "dopants": {"Mg": {"effective_coordination_number": 4.32, "oxygen_bond_angstrom": 2.041, "share_of_its_oxygens_on_Si": 0.5, "share_of_its_oxygens_on_Hf": 0.5}, "Th": {"effective_coordination_number": 4.91, "oxygen_bond_angstrom": 2.317, "share_of_its_oxygens_on_Si": 0.15, "share_of_its_oxygens_on_Hf": 0.8}}, "Si_O_Si_bridges": 44, "oxygens_on_one_Si": 8, "O_O_bonds": 0}, "structure_from_the_learned_potentials": {"cell_angstrom": [10.5, 10.5, 29.0], "elements": "Si O O Si O O Si O O O O O O O O O O O Si Si O Si O O O O Si Si O O Si O O Si Si O Si O Si Si O O O O Si Si O O O O O O O Si Si O O O Si Si Si O O Si O O O Si O O O Si O O O O Hf O O O O Hf O O O O Hf O O O O O O Hf O Hf O O Hf O O O O Hf Hf Hf Hf Hf O Hf Hf Hf Hf O Hf Hf Hf O Hf O O O O Hf O Hf O O O O O O O O O O Hf O O Hf O Hf O O Mg Th Mg O Mg O Th O O Th O O Mg O O O Th O O O", "tags": "00100110100011011001000010011011101100100111100001101101110010010111010111121121111211222212122221221222112121112122112211122111221212221122211211111111111111111111", "positions_angstrom": [[9.808, 4.388, 6.17], [6.827, 3.411, 7.964], [0.933, 5.026, 17.514], [0.954, 9.727, 6.617], [6.502, 7.398, 5.621], [7.84, 4.318, 13.596], [3.024, 4.52, 9.365], [2.878, 5.903, 8.526], [8.617, 7.523, 9.952], [0.759, 0.532, 5.632], [5.803, 4.938, 6.173], [9.678, 7.114, 7.625], [0.638, 7.873, 10.8], [5.165, 3.485, 12.951], [9.866, 4.404, 7.785], [2.922, 8.267, 9.421], [8.857, 1.619, 12.095], [4.779, 7.23, 7.458], [6.358, 0.833, 6.605], [8.909, 0.053, 11.332], [8.28, 4.0, 5.776], [10.03, 7.358, 6.062], [0.396, 3.266, 5.677], [7.738, 0.859, 7.504], [6.142, 4.761, 10.344], [0.888, 8.255, 5.936], [6.811, 3.658, 6.367], [9.889, 6.886, 10.753], [3.676, 1.683, 11.857], [4.859, 0.7, 7.322], [0.04, 4.19, 9.224], [2.914, 7.685, 12.132], [3.53, 4.872, 10.897], [3.263, 0.778, 7.756], [5.829, 3.541, 9.295], [4.955, 6.916, 10.026], [3.914, 7.117, 8.802], [10.159, 9.804, 7.639], [5.228, 2.289, 11.931], [6.037, 6.415, 6.817], [4.265, 3.652, 8.783], [10.203, 3.915, 12.626], [5.826, 2.308, 10.392], [1.612, 3.762, 9.241], [6.08, 10.075, 12.05], [0.844, 1.93, 6.482], [7.196, 6.24, 7.975], [6.655, 10.052, 5.624], [10.175, 5.834, 5.495], [6.143, 7.876, 20.067], [10.424, 5.577, 10.006], [2.39, 1.992, 7.045], [2.148, 9.995, 11.212], [3.415, 0.396, 10.837], [7.415, 8.677, 6.019], [9.802, 9.698, 12.297], [9.764, 3.103, 10.143], [3.264, 0.953, 9.347], [9.21, 0.554, 8.151], [8.287, 7.394, 8.394], [10.119, 2.598, 11.635], [6.299, 2.237, 5.761], [8.869, 8.301, 5.374], [2.185, 8.367, 10.914], [10.222, 1.77, 7.682], [6.154, 1.128, 12.663], [7.418, 9.936, 11.208], [4.982, 5.69, 11.088], [7.6, 8.695, 7.661], [9.241, 0.391, 9.767], [2.43, 9.941, 7.285], [9.208, 5.083, 13.126], [7.887, 4.257, 17.813], [5.971, 9.01, 13.242], [9.013, 8.019, 19.182], [6.212, 9.013, 23.614], [4.442, 1.017, 19.345], [4.339, 0.322, 17.444], [2.714, 9.016, 23.616], [6.058, 6.477, 17.97], [9.427, 5.28, 19.862], [9.776, 0.998, 16.211], [5.525, 2.496, 18.296], [4.459, 6.61, 21.612], [7.21, 9.165, 17.482], [1.276, 7.534, 17.471], [4.457, 2.612, 23.188], [9.71, 6.574, 23.573], [0.96, 9.335, 21.803], [2.71, 3.761, 23.626], [0.244, 2.854, 19.137], [6.208, 1.319, 23.559], [8.487, 1.152, 18.024], [2.711, 10.45, 22.083], [0.953, 1.364, 21.603], [6.212, 10.45, 22.086], [4.456, 1.36, 21.603], [9.238, 6.375, 12.17], [9.712, 10.454, 22.089], [9.712, 9.018, 23.621], [2.824, 2.32, 19.048], [4.462, 9.333, 21.797], [7.961, 1.363, 21.607], [4.462, 7.866, 23.193], [1.061, 0.996, 19.38], [7.487, 6.661, 19.481], [0.958, 2.612, 23.193], [2.232, 4.185, 18.702], [6.205, 3.761, 23.616], [10.399, 6.635, 18.558], [7.972, 9.937, 19.095], [5.784, 4.459, 17.804], [7.963, 7.866, 23.194], [0.832, 0.312, 17.515], [6.209, 5.201, 22.092], [2.709, 5.202, 22.099], [4.47, 6.805, 19.4], [9.758, 5.586, 14.581], [0.961, 7.868, 23.198], [9.709, 1.322, 23.564], [9.762, 0.158, 19.986], [2.745, 10.477, 19.939], [9.088, 9.925, 15.294], [9.711, 5.204, 22.1], [7.964, 6.612, 21.611], [0.861, 6.237, 15.694], [3.65, 1.943, 15.142], [2.703, 5.549, 20.011], [7.961, 4.086, 21.806], [7.965, 9.335, 21.801], [3.64, 8.209, 18.46], [2.711, 6.573, 23.569], [6.273, 0.198, 19.91], [2.706, 1.319, 23.554], [0.96, 4.088, 21.811], [6.214, 6.571, 23.564], [8.243, 4.794, 15.837], [6.276, 4.974, 19.951], [4.456, 4.084, 21.801], [7.959, 2.615, 23.193], [9.708, 3.763, 23.625], [5.247, 1.749, 16.232], [6.068, 3.77, 15.891], [0.957, 6.615, 21.615], [0.141, 9.575, 14.001], [2.074, 2.736, 13.838], [5.973, 4.958, 13.93], [0.772, 1.072, 14.8], [7.66, 2.017, 13.944], [1.043, 1.98, 11.949], [8.59, 2.961, 19.482], [4.425, 8.408, 15.364], [3.874, 4.979, 17.879], [2.721, 9.139, 16.687], [6.584, 0.749, 15.29], [1.886, 4.77, 14.829], [4.341, 7.81, 13.34], [9.354, 6.305, 16.92], [8.892, 2.718, 15.506], [4.785, 10.027, 11.077], [6.787, 8.694, 15.463], [1.257, 8.086, 14.96], [6.992, 6.276, 15.245], [5.271, 6.183, 12.59]]}, "structure_after_r2SCAN": {"cell_angstrom": [10.5, 10.5, 29.0], "elements": "Si O O Si O O Si O O O O O O O O O O O Si Si O Si O O O O Si Si O O Si O O Si Si O Si O Si Si O O O O Si Si O O O O O O O Si Si O O O Si Si Si O O Si O O O Si O O O Si O O O O Hf O O O O Hf O O O O Hf O O O O O O Hf O Hf O O Hf O O O O Hf Hf Hf Hf Hf O Hf Hf Hf Hf O Hf Hf Hf O Hf O O O O Hf O Hf O O O O O O O O O O Hf O O Hf O Hf O O Mg Th Mg O Mg O Th O O Th O O Mg O O O Th O O O", "tags": "00100110100011011001000010011011101100100111100001101101110010010111010111121121111211222212122221221222112121112122112211122111221212221122211211111111111111111111", "positions_angstrom": [[9.808, 4.388, 6.17], [6.827, 3.411, 7.964], [0.685, 4.931, 17.076], [0.954, 9.727, 6.617], [6.502, 7.398, 5.621], [7.94, 4.237, 13.493], [3.01, 4.506, 9.347], [2.878, 5.903, 8.526], [8.604, 7.48, 9.96], [0.759, 0.532, 5.632], [5.803, 4.938, 6.173], [9.678, 7.114, 7.625], [0.621, 7.888, 10.722], [5.356, 3.354, 12.856], [9.866, 4.404, 7.785], [2.926, 8.285, 9.373], [8.837, 1.569, 12.04], [4.779, 7.23, 7.458], [6.358, 0.833, 6.605], [8.866, 0.016, 11.251], [8.28, 4.0, 5.776], [10.03, 7.358, 6.062], [0.396, 3.266, 5.677], [7.738, 0.859, 7.504], [6.142, 4.715, 10.329], [0.888, 8.255, 5.936], [6.811, 3.658, 6.367], [9.9, 6.871, 10.736], [3.696, 1.64, 11.784], [4.859, 0.7, 7.322], [0.036, 4.189, 9.214], [2.898, 7.53, 12.0], [3.517, 4.822, 10.882], [3.263, 0.778, 7.756], [5.828, 3.517, 9.269], [4.946, 6.881, 10.022], [3.914, 7.117, 8.802], [10.159, 9.804, 7.639], [5.277, 2.179, 11.828], [6.037, 6.415, 6.817], [4.265, 3.652, 8.783], [10.297, 3.819, 12.589], [5.846, 2.234, 10.292], [1.601, 3.744, 9.22], [6.068, 9.967, 11.835], [0.844, 1.93, 6.482], [7.196, 6.24, 7.975], [6.655, 10.052, 5.624], [10.175, 5.834, 5.495], [6.425, 7.858, 19.5], [10.46, 5.573, 9.999], [2.39, 1.992, 7.045], [2.169, 9.928, 11.253], [3.385, 0.351, 10.784], [7.415, 8.677, 6.019], [9.693, 9.58, 12.186], [9.696, 3.131, 10.109], [3.183, 0.963, 9.333], [9.21, 0.554, 8.151], [8.287, 7.394, 8.394], [10.102, 2.537, 11.547], [6.299, 2.237, 5.761], [8.869, 8.301, 5.374], [2.174, 8.319, 10.854], [10.222, 1.77, 7.682], [6.151, 0.974, 12.519], [7.393, 9.908, 10.96], [4.969, 5.629, 11.056], [7.6, 8.695, 7.661], [9.304, 0.428, 9.748], [2.43, 9.941, 7.285], [9.314, 5.004, 13.102], [7.636, 4.187, 17.706], [5.976, 8.846, 12.963], [9.133, 7.821, 19.076], [6.125, 8.853, 23.191], [4.366, 0.889, 19.003], [4.316, 0.217, 17.107], [2.626, 8.856, 23.193], [5.747, 6.294, 17.547], [9.419, 5.088, 19.53], [9.7, 0.799, 15.973], [5.511, 2.344, 18.056], [4.371, 6.45, 21.188], [7.322, 8.765, 17.185], [1.297, 7.364, 17.137], [4.37, 2.452, 22.765], [9.623, 6.414, 23.15], [0.873, 9.175, 21.379], [2.623, 3.601, 23.202], [0.081, 2.591, 18.54], [6.121, 1.16, 23.135], [8.318, 0.827, 17.653], [2.624, 10.29, 21.659], [0.865, 1.204, 21.18], [6.125, 10.291, 21.662], [4.369, 1.2, 21.179], [9.324, 6.322, 12.178], [9.624, 10.294, 21.665], [9.625, 8.858, 23.197], [2.687, 2.143, 18.824], [4.374, 9.173, 21.374], [7.874, 1.204, 21.183], [4.375, 7.706, 22.769], [0.982, 0.817, 19.015], [7.646, 6.276, 18.847], [0.871, 2.452, 22.77], [2.03, 3.941, 18.22], [6.118, 3.601, 23.192], [10.52, 6.526, 18.426], [7.846, 9.478, 18.879], [5.482, 4.31, 17.457], [7.876, 7.707, 22.77], [0.777, 0.078, 17.174], [6.121, 5.041, 21.668], [2.622, 5.042, 21.675], [4.698, 6.978, 19.165], [9.855, 5.508, 14.582], [0.874, 7.708, 22.774], [9.621, 1.162, 23.14], [9.627, 0.04, 19.597], [2.662, 10.282, 19.545], [9.077, 9.714, 15.042], [9.623, 5.044, 21.676], [7.876, 6.452, 21.187], [1.14, 6.102, 15.359], [3.675, 1.653, 14.799], [2.633, 5.326, 19.458], [7.874, 3.926, 21.382], [7.877, 9.175, 21.377], [3.641, 8.173, 18.151], [2.624, 6.413, 23.146], [6.174, 0.032, 19.547], [2.619, 1.159, 23.13], [0.872, 3.928, 21.387], [6.126, 6.411, 23.14], [8.264, 4.72, 15.799], [6.039, 5.032, 19.575], [4.369, 3.924, 21.377], [7.871, 2.455, 22.769], [9.621, 3.603, 23.202], [5.244, 1.61, 15.934], [6.089, 3.631, 15.628], [0.869, 6.455, 21.192], [0.188, 9.479, 13.793], [2.084, 2.568, 13.611], [6.045, 4.87, 13.835], [0.719, 0.941, 14.557], [7.638, 2.073, 13.788], [1.016, 1.857, 11.74], [8.408, 2.515, 19.043], [4.444, 8.288, 15.122], [3.536, 4.184, 17.029], [2.723, 9.069, 16.377], [6.627, 0.623, 15.068], [2.104, 4.71, 14.43], [4.317, 7.699, 13.202], [8.933, 6.226, 17.148], [8.878, 2.625, 15.429], [4.759, 9.982, 10.889], [6.844, 8.563, 15.147], [1.368, 8.012, 14.647], [7.085, 6.167, 15.053], [5.271, 6.083, 12.555]]}, "run_times": ["melt and quench of 2 cells with the learned potential PET-MAD, 64 runs (164 atoms): 2,047 to 6,307 s each on 4 vCPUs (AMD EPYC, Intel Xeon).", "r²SCAN relaxation, 128 runs (164 atoms): 174 to 1,179 s each on 16 vCPUs (AMD EPYC, Intel Xeon).", "HSE06 single point, 4 runs (164 atoms): 700 to 747 s each on 16 vCPUs (AMD EPYC)."]}